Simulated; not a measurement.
{"film": "amorphous InGaZnO₄ (cooled at 3 K/ps)", "defect": "one H in an oxygen vacancy", "method": "Plane-wave PAW DFT in VASP 6.6.1, with the potentials In_d, Ga_d_GW, Zn, O and H, at 450 eV, in a periodic amorphous cell of about 72 metal atoms, made self-consistent at the one k-point (¼, ¼, ¼). Each run begins with a rough one in PBEsol, which in a charged cell gives a BRMIX warning, as it starts from neutral atoms. Every run is a single point at a structure that r²SCAN relaxed in our DFT code, in a cell that a learned potential had quenched. A defect's structure is a minimum from a search about one site. It needn't be the lowest there, nor its charge the stable one. The cell has one defect for about 100 O, and a uniform background cancels any charge. Its O are matched to the perfect film's by the least movement, which also names any vacant site, and a distance from the defect is from the nearest of that site and its H. r²SCAN and LAK are meta-GGAs, and HSE06 is a screened hybrid. A shift is a core electron's binding energy, as XPS sees it, less its element's mean in the perfect cell. An initial-state shift has no hole, and is that of the depth of r²SCAN's 1s level, for the metals too. A shift with the hole comes from the cost in total energy of taking an electron from one atom's O 1s, In 3d, Ga 2p or Zn 2p shell and out of the cell, while the valence electrons relax, without spin, and the atoms and the other core electrons are held. That cost less the 1s level's depth is set against its mean over eight O, or two atoms of that metal, drawn at random from the perfect cell, and the difference is added to the initial-state shift. A defect's cell is aligned with the perfect one on the levels of the half of the atoms that lie furthest from the defect. The atoms described are any hydroxyl's O, the nearest metal to any H on metal and, where electrons are trapped, the nearby metal or pair of metals whose spheres gain most s electrons in r²SCAN. Beside an H, those must also match the metals that hold the electrons in our DFT code. If that leaves no O or no metal, the most changed one is added, which is that within 4 Å whose 1s level the defect moves most, up or down. In, Ga and Zn count as bonded to O within 2.65, 2.35 and 2.5 Å, and to H within 2.45, 2.2 and 2.25, and H to O within 1.3.", "film's_making": "The film is modelled by 8 cubic, periodic and stoichiometric cells of 168 atoms, with no surface and no hydrogen of their own. A learned potential cooled each from a melt, at 3 K/ps from 1,900 to 700 K, at no pressure. r²SCAN relaxed the cells to zero pressure, though a cube keeps a shear stress of about 1 GPa, and aged them: it put a vacancy (neutral, and +2) or a proton at each O, or a hydride beside each metal atom, relaxed, undid that and relaxed again, and kept any form that was over 0.04 eV lower with no O–O or metal–metal bond. A wider search can still find lower ones. A sputtered or ALD film isn't made so, and its structure may differ.", "known_errors": "An initial-state shift can have the wrong sign beside a defect: in our first 450 or so defects, r²SCAN's hole added 0.4 to 1.0 eV at a hydroxyl, and took 0.3 to 1.0 eV from a metal with trapped electrons, 0.2 ± 0.1 from a hydride's metal and 0.1 ± 0.2 from an O beside a vacancy. Beside a charged defect that was alone, with no free carriers, the shifts would be roughly 0.2 eV higher for each positive charge and lower for each negative one, which can be 100% of them, and that isn't added. The few drawn atoms leave the zero of the shifts with a hole unsure by about 0.04 eV, or 8% of a shift of 0.5 eV. In five defects' cells, a cutoff of 600 eV or four k-points moved r²SCAN's shifts by at most 0.01 eV, or 2% of their mean size. Between gases, such shifts were within about 5% of those of PySCF with all electrons, though each metal had only two or three gases. No larger cell was tried, and no second code has repeated a film.", "lab_check": "Against hydroxyls' measured O 1s shifts in eight crystalline hydroxides and oxyhydroxides, r²SCAN's were 14% (0.16 eV) off on average, mostly too small, which passes our bar of 25%. LAK's and HSE06's were 12% off. In amorphous InGaZnO₄, ZnGa₂O₄ and ZnAl₂O₄, seven separations of O 1s from a metal's line, less the same in that metal's own oxide, were 92% (0.23 eV) off in r²SCAN, which misses that bar, though the sources themselves scatter by 0.1 to 0.3 eV. The shifts of metal–metal bonds in GaSe and InSe had the right sign and were 33% too small, but are too few for a test. No shift at a vacancy or a hydride was checked.", "series": "XPS shifts: single H atoms in oxygen vacancies in amorphous InGaZnO₄ (cooled at 3 K/ps)", "cell": {"name": "cell 2, site 92", "atoms_with_no_defect": "In24 Ga24 Zn24 O96", "side_Å": 12.95, "film's_density_g/cm³": 5.88}, "charge": "+1", "hydrogen_is": "H on metal", "metals_about_the_vacant_site_in_the_perfect_film": "In2Zn", "atoms_within_4_Å_of_the_defect_or_described_below,_by_their_numbers_in_this_cell,_xyz_in_Å": "the vacant site: -0.16 0.83 -0.26; H 167: 0.00 0.00 0.00; In 23: -0.14 -0.75 -1.66; In 0: -1.27 0.38 1.47; O 147: 0.58 1.88 -1.81; Zn 56: -0.27 2.91 -0.17; O 83: 0.00 2.34 1.71; O 142: -2.60 -0.68 0.15; O 115: 0.26 -0.22 2.78; O 86: 1.89 -0.97 -1.97; Ga 25: 2.28 2.27 -1.17; O 155: -0.95 -2.68 -0.89; O 87: -2.78 1.83 0.99; Ga 45: 2.94 -0.89 -0.49; O 107: 3.07 0.96 0.00; O 139: -1.87 3.59 -0.98; Zn 49: 1.41 -1.67 2.54; Zn 48: 1.35 1.39 2.80; O 109: 2.63 -1.95 0.93; O 72: 1.59 3.82 -0.27; Ga 28: -2.36 -2.51 0.31; Ga 44: -3.76 0.78 -0.26; O 96: -1.23 -0.81 -3.33; O 80: -2.08 -2.54 2.14; O 85: -3.68 0.56 -2.06", "atoms": [{"line": "O 1s of atom 83", "is": "the most changed O within 4 Å", "neighbours_(and_how_many_O_each_metal_has)": "Zn at 1.97 Å (4 O), Zn at 1.98 Å (4 O), In at 2.22 Å (6 O), In at 2.35 Å (5 O)", "from_the_defect_Å": 2.48, "in_the_perfect_film": "Zn at 1.91 Å (4 O), Zn at 1.97 Å (4 O), In at 2.08 Å (5 O), In at 2.56 Å (6 O)", "moved_from_there_Å": 0.27, "initial-state_shift_in_r²SCAN_eV": 0.27, "of_which_the_change_from_the_perfect_film_eV": 0.57, "shift_with_the_hole_eV": {"r²SCAN": 0.0, "LAK": 0.0, "HSE06": -0.01}}, {"line": "In 3d of atom 23", "is": "the nearest metal to an H on metal", "neighbours": "O at 2.00, 2.06 and 2.23 Å; H at 1.83 Å; nearest metal Zn at 3.24 Å", "from_the_defect_Å": 1.83, "in_the_perfect_film": "O at 2.01, 2.03, 2.06 and 2.12 Å; nearest metal Ga at 3.32 Å", "moved_from_there_Å": 0.98, "initial-state_shift_in_r²SCAN_eV": 0.66, "of_which_the_change_from_the_perfect_film_eV": 0.72, "shift_with_the_hole_eV": {"r²SCAN": 0.45, "LAK": 0.45, "HSE06": 0.47}}], "other_atoms_within_4_Å": {"columns": "the atom (and its neighbours), its distance from the defect in Å, its initial-state shift in r²SCAN, and the change in that from the perfect film, in eV", "rows": ["In 0 (5 O and 1 H, was 6 O) 1.97 0.59 0.49", "O 147 (InGaZn, was In2Ga) 2.01 0.21 0.33", "Zn 56 (4 O) 2.08 0.51 0.60", "O 142 (InGa2) 2.69 -0.06 0.02", "O 115 (In2Zn2) 2.80 0.39 0.04", "O 86 (In2Ga) 2.90 0.17 0.37", "Ga 25 (4 O) 2.97 0.47 0.26", "O 155 (In2Ga, was InGaZn) 2.98 0.15 0.25", "O 87 (In3Ga) 3.07 0.35 0.11", "Ga 45 (4 O) 3.12 0.42 0.42", "O 107 (Ga3) 3.21 1.25 0.26", "O 139 (In3Zn) 3.32 -0.24 0.09", "Zn 49 (4 O) 3.35 -0.08 -0.14", "Zn 48 (4 O) 3.40 0.46 0.10", "O 109 (GaZn3) 3.40 0.33 0.03", "O 72 (GaZn3) 3.46 0.65 -0.06", "Ga 28 (4 O) 3.46 0.01 0.24", "Ga 44 (5 O, was 4 O) 3.60 -0.11 0.04", "O 96 (In2Zn) 3.65 -0.17 -0.03", "O 80 (Ga2Zn) 3.92 -0.20 0.14", "O 85 (InGaZn) 3.97 -0.41 -0.08"]}, "initial-state_shifts_in_r²SCAN_of_the_cell's_95_O": {"mean_change_from_the_perfect_film_of_the_14_within_4_Å_eV": 0.15, "greatest_eV": {"here": 1.25, "at_the_same_sites_in_the_perfect_film": 0.99}, "number_over_+0.8_eV": {"here": 2, "at_the_same_sites_in_the_perfect_film": 5}}, "rough_addition_to_the_shifts_beside_the_defect_if_it_were_alone,_with_no_background_or_free_carriers,_as_a_point_charge_in_the_film's_calculated_static_permittivity_eV": 0.2, "mean_seconds_for_one_hole_on_16_vCPUs,_with_the_last_two_starting_from_r²SCAN's_orbitals": {"the start in PBEsol": 226, "r²SCAN": 394, "LAK": 436, "HSE06": 2286}, "run_times": ["r²SCAN ground state, with core levels and field gradients, in VASP, 2 runs (168 atoms): 777 to 876 s each on 16 vCPUs (AMD EPYC, Intel Xeon).", "single points with a core hole in r²SCAN, then LAK, then HSE06, in VASP, 2 runs (168 atoms): 2,387 to 4,301 s each on 16 vCPUs (AMD EPYC, Intel Xeon).", "LAK ground state, with core levels and field gradients, in VASP (168 atoms): 903 s on 16 vCPUs (AMD EPYC).", "HSE06 ground state, with core levels and field gradients, in VASP (168 atoms): 2,885 s on 16 vCPUs (AMD EPYC)."]}